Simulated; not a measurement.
{"formula": "Ga2Se3", "space_group": "Cc", "property": "band gap's change with temperature", "method": {"name": "the non-adiabatic theory of Allen, Heine and Cardona, with r²SCAN's electrons and harmonic phonons from displaced atoms in a supercell, and a learned potential's thermal expansion", "program": "VASP 6.6.1, with our DFT code for the Born charges, the electronic permittivity and the expansion's effect on the gap; UPET 0.3.1 for the learned potentials; phonopy 4.13.0 to test the phonons; and our own scripts for the force constants, the longest polar waves, Fröhlich's estimate and the expansion", "known_error": "In our tests on tetrahedral group IV, III–V and II–VI semiconductors, 12 slopes near 300 K were typically 12% off measurement, mostly too gentle, and 15 zero-point shifts 40% off (most against the values in Miglio et al., arXiv:2011.12765), mostly too large in size, but other crystals may err far more: in LiH the method missed nearly all of the gap's measured fall from 0 to 300 K."}, "notes": ["Each shift, and each change of the cell, is from the static crystal, whose atoms are at rest. A band edge's shift is positive upward in energy. The edges' wave vectors are the ground state's, and a real or warm crystal may order its valleys otherwise. Excitons, spin–orbit coupling and the phonons' anharmonicity are left out.", "The thermal expansion is by the quasi-harmonic approximation to first order, in the learned potential PET-OMAD, on a structure that the potential relaxed and DFT didn't. Its strains are put on the cell that is given, and DFT gives their effect on the gap.", "Such potentials' expansions are typically 10 to 20% off measurement, and sometimes far more, and they often err on which axis expands more.", "The phonons were calculated in one supercell, of 80 atoms and with one wave vector for its electrons, and interpolated to a mesh of 12×12×12, with a correction for longer polar waves.", "The interpolation has the atoms' dipoles but not their quadrupoles, which overstates the piezoelectric coupling to sound, and can steepen the gap's fall by a few hundredths of a meV/K.", "Fröhlich's binding, αħω, is what the field of the polar phonons alone would give a carrier at its band edge, and is only for comparison. Its mass is the square of the mean of √m over directions and over the edge's bands, a polar phonon's energy from the edge.", "The gap at 300 K is the ground state's gap plus the shift, so it has that gap's error.", "The remaining notes are on the crystal's structure and ground state.", "The gap in r²SCAN is typically 20 to 30% too narrow, by our tests."], "caution": "The crystal's structure or ground state is in some doubt; see the notes after the results.", "values": {"slope_at_300_K_meV_per_K": -0.69, "zero_point_shift_meV": -94, "shift_at_300_K_meV": -250, "change_from_0_to_300_K_meV": -156, "band_gap_at_300_K_in_r²SCAN_eV": 1.37, "by_vibrations_at_a_fixed_lattice": {"slope_at_300_K_meV_per_K": -0.61, "zero_point_shift_meV": -87, "shift_at_300_K_meV": -225}, "by_thermal_expansion": {"slope_at_300_K_meV_per_K": -0.08, "zero_point_shift_meV": -7, "shift_at_300_K_meV": -25}, "valence_edge_at_a_fixed_lattice": {"at": "Γ", "slope_at_300_K_meV_per_K": 0.28, "zero_point_shift_meV": 46, "shift_at_300_K_meV": 108}, "conduction_edge_at_a_fixed_lattice": {"at": "Γ", "slope_at_300_K_meV_per_K": -0.33, "zero_point_shift_meV": -41, "shift_at_300_K_meV": -117}, "frohlich_coupling": {"hole": 0.93, "electron": 0.49}, "frohlich_binding_meV": {"hole": 25, "electron": 12}, "frohlich_mass_m_e": {"hole": 0.72, "electron": 0.18}, "mean_electronic_permittivity": 6.9, "mean_static_permittivity": 10.5, "mean_polar_phonon_meV": 26, "mean_phonon_meV": 20, "rms_displacement_along_one_axis_pm": {"Ga": {"0 K": 4.5, "300 K": 10.6}, "Se": {"0 K": 4.5, "300 K": 10.9}}, "volume_change_in_a_learned_potential_percent": {"0 K": 0.41, "300 K": 1.34}, "axes_change_at_300_K_in_a_learned_potential_percent": {"a": 0.54, "b": 0.36, "c": 0.48}}, "measured": ["The measured band gap is 2.28 eV, at an unstated temperature, by optical absorption, taken here to be of the form with space group Cc (Hanada et al., Transactions of the Materials Research Society of Japan, 1996).", "A measured gap includes the effects of vibrations and of spin–orbit coupling, which usually narrow it, and an optical one is lower again by the exciton's binding. Where the gap is indirect, a value that isn't said to be direct or indirect may be the lowest direct gap.", "Measured: band gap 1.96 eV (β, 300 K, indirect, electroabsorption).", "Measured: band gap 1.98 eV (β, 300 K, indirect, optical absorption).", "Measured on Ga2Se3 (phase not stated): electronic permittivity 8.9."], "structure": {"cell": {"a": 6.727, "b": 11.827, "c": 6.695, "beta": 108.64}, "sites": [["Ga", "4a", 0, 0.0852, 0], ["Ga", "4a", 0.0321, 0.2512, 0.5035], ["Se", "4a", 0.1341, 0.4146, 0.3634], ["Se", "4a", 0.145, 0.2566, 0.8899], ["Se", "4a", 0.1619, 0.0781, 0.3851]], "relaxed_in": "r²SCAN", "starting_structure": "a measured one from the Crystallography Open Database"}, "ground_state": {"method": "r²SCAN", "program": "our DFT code", "energy_above_hull_meV_per_atom": 0, "band_gap_eV": 1.62, "magnetic_order": "none"}, "notes_on_the_results": {"notes": ["A second learned potential, PET-MAD, gives its own expansion, likewise of a structure that it relaxed, which moves the gap by −7 meV at 0 K and −19 meV at 300 K, with a slope of −0.059 meV/K.", "Halving that mesh moves the shifts at 0 and 300 K by 16 and 9 meV, and the slope by 0.03 meV/K.", "In VASP's runs for the vibrations, the gap between the wave vectors of the ground state's edges is 1.60 eV before any shift.", "The remaining notes are on the crystal's structure and ground state.", "Only estimates put some other structures of this formula higher, so one may still be lower. They rest partly on a stored DFT result in VASP's r²SCAN, shifted by a fit to the scale of our DFT code's r²SCAN, and partly on a structure that a learned potential relaxed, and DFT didn't."]}, "run_times": {"this_property": ["Our DFT code, r²SCAN single point, 8 runs (10 atoms): from 21 s (4×4×4 k-mesh) to 54 s (180 k-points) on 4 vCPUs, summing to 5.8 min.", "Our DFT code, r²SCAN DFPT permittivity and Born charges with their ground state (10 atoms, 4×4×4 k-mesh, 8×8×8 k-mesh for the field's response in a reduced basis): 9.2 min on 16 vCPUs (AMD EPYC).", "The learned potential PET-OMAD, relaxation, and quasi-harmonic phonons in supercells (10-atom unit cell): 78 s on 4 vCPUs (Intel Xeon).", "Our DFT code, r²SCAN single point with band energies, 11 runs (10 atoms, 36 k-points): from 17 s (bands at 6 k-points) to 55 s (bands at 44 k-points) on 4 vCPUs, summing to 6.4 min.", "The learned potential PET-MAD, relaxation, and quasi-harmonic phonons in supercells (10-atom unit cell): 84 s on 4 vCPUs (Intel Xeon)."]}}